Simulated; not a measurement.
{"formula": "CuTi2S4", "space_group": "C2/m", "property": "magnetic ground state among collinear orders", "method": {"name": "r²SCAN", "program": "dft", "known_error": "On metals with no moment on V to Ni or in an f shell in our tests, it told rightly whether a magnet has a net moment or is an antiferromagnet in 4 of 7, gave moments to 7 of 18 that have no magnetic order, and made weak magnets' moments several times too large. Its competing phases and elements may have used any of our builds. Put on one zero, their energies agreed within 0.13 meV per atom in nine of ten, but about one magnetic run in fifty ended in another state."}, "values": {"magnetic_order": "none", "kind_of_order_is_decided_in_this_method": true, "net_moment_μB_per_formula_unit": 0.0}, "structure": {"cell": {"a": 13.04, "b": 3.427, "c": 5.912, "beta": 116.33}, "sites": [["Cu", "2a", 0, 0, 0], ["Ti", "4i", 0.2537, 0, 0.2464], ["S", "4i", 0.1247, 0, 0.7947], ["S", "4i", 0.3717, 0, 0.7035]], "relaxed_in": "r²SCAN", "starting_structure": "a calculated one from the Alexandria database"}, "ground_state": {"method": "r²SCAN", "program": "dft", "energy_above_hull_meV_per_atom": 64}, "notes_on_the_results": {"notes": ["The crystal lies 64 meV per atom above another structure of this formula, a measured one (COD 4311684) in space group Fd-3m.", "No lower state came from starting with parallel or opposed spins. The first, coarse run had moments, which died in the relaxation."]}}